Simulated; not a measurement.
{"what": "The least recoil energy that knocks Br off a surface, as in sputtering and in the ion step of plasma atomic layer etching", "surface": "bare Al(110), then modified (added Br: 12 in the cell, or 13.3 per nm²)", "kick": "It's given to the Br atom, along the outward normal.", "series": "Other records change the material, its ending, the modifier, its coverage, the kicked atoms or the angle.", "method": "Born–Oppenheimer molecular dynamics in plane-wave PAW DFT, with r²SCAN in VASP, a cutoff of 400 eV and no dipole correction. It has a shifted 2×2 mesh, Gaussian smearing of 0.2 eV, whose free energy it follows, and the PAW files Al and Br.", "search": "The kicked atoms are given one common velocity, and the rest start still, at 0 K. Velocity Verlet moves them on VASP's forces, with no thermostat and a time step that keeps each move under about 0.1 Å. As bonds stretch, the electrons are solved again from spin-polarised starts, and a lower state is taken. A trial near the threshold then goes back to about where that state became the lower. The energy that it still gains is added to the outward motion of the kicked atoms and their ligands. A trial ends once the leading atom has turned back, or has come clear, with whatever it carries, by 2.5 Å more than the covalent radii's sum and at least 4 Å, or by 0.8 Å less once it's over the whole slab and pulled by under 0.2 eV/Å. One that does neither in 1.6 ps or 700 steps, or that nears the slab's next image, counts as not leaving. One that is clear counts as leaving if it has energy to spare. That is its kinetic energy along the normal, less the binding that remains and the numerical drift of the total energy, of which a hot molecule, or one with atoms that weren't kicked, is charged only its rise's share. The binding comes from the slab and the fragment calculated apart, each neutral and as it stands. Kicks are tried until one that takes it off and one that doesn't lie within 6%. That assumes that a stronger kick never does less, which can fail where the atom runs into others or can take them with it. Where that seemed likely, a weaker kick was tried too.", "limits": "This is one site and one direction, and counts only the first flight. What leaves is taken to be neutral, and the electrons stay in their lowest state that was found. Their total spin is free to change, which a real flight may be too quick for, and would then cost more. There are no vibrations, which would spread the threshold, and no spin–orbit coupling, which would lower it for a heavy open-shell atom. It isn't the ion energy at which sputtering begins, since an ion passes on only part of its energy, and that has to be turned outwards.", "check_against_measurements": "Three thresholds in r²SCAN were checked against electron-beam damage. A threshold's largest part is the energy to free an atom, which was checked by 24 elements' cohesive energies, without zero-point or spin–orbit terms. In r²SCAN those are a mean of 0.36 eV (6%) off, and the differences between elements 0.51 eV (25%), of which 94% have the right sign. The three thresholds meet the marks that were set beforehand, but those differences miss theirs, of 20%, so a comparison between elemental solids is rough. Its bonds to other elements weren't checked.", "slab": "Al₆₄Br₁₂, over 90 Å². The slab was cut from the bulk crystal, with 8 atomic layers. The lowest 3 are held at the bulk's places. The modified layer is the lowest, in r²SCAN+rVV10 in our DFT code, of those that learned potentials proposed after 12,861 trial structures. A plasma leaves a layer that is less ordered, and often thicker. Its lattice is r²SCAN+rVV10's, from our DFT code. Its free atoms were relaxed in r²SCAN in VASP, to a largest force of 0.04 eV/Å.", "threshold_in_r²SCAN": {"no_threshold": "A kick of 4.735 eV lifted a chain or cluster that spans the cell. Every cell is kicked alike, so a lone recoil wouldn't do that, and this cell is too small to give its threshold."}, "the_kicked_atoms": {"about": "In r²SCAN, before the kick. Bonds are judged by distance, up to 1.25 times the covalent radii's sum, but none is counted between a compound's cations, and only one for an H on a non-metal. Bader's charges scatter by about 0.1 e between like atoms.", "kicked_mass_Da": 79.9, "depth_of_the_Br_under_the_highest_atom_Å": 0.0, "bonds_to_the_rest_Å": {"Br–Al": [2.23]}, "Bader_charges_e": {"the_kicked_Br": -0.74, "mean_of_the_atoms_that_hold_it": {"Al": 2.28}}}, "frozen_removal_energy": {"about": "The energy to take the kicked atoms far away with every atom frozen, theirs and the slab's, as single points on the r²SCAN structure. The slab and the free atoms are each neutral, and each the lowest that a few starting spins led to. The other methods start from r²SCAN's electronic states, and only rVV10 has long-range dispersion. Nothing relaxes, so it's more than a desorption energy.", "eV": {"r²SCAN": 4.26, "r²SCAN+rVV10": 4.42, "PBEsol": 4.34, "RPBE": 3.8}, "the_methods": "agree that it costs energy", "spread_eV": 0.62, "spread_%_of_r²SCAN's": 14.6, "moments_in_r²SCAN_μB": {"free Br": 1, "the slab that is left": 0.82}, "note": "The slab that is left has 0.8 μB in PBEsol and 0.9 μB in RPBE."}, "trials_in_r²SCAN": [{"kick_eV": 4.735, "outcome": "the Br lifted a chain or cluster that spans the cell", "after_fs": 1140, "steps_calculated": 303, "highest_rise_Å": 4.92, "gained_by_changes_of_spin_state_eV": 0.02, "drift_of_the_total_energy_%_of_the_kick": -0.9}, {"kick_eV": 5.571, "outcome": "Br₅Al₂ comes clear, but would fall back", "after_fs": 1312, "steps_calculated": 354, "highest_rise_Å": 5.39, "kinetic_energy_along_the_normal_eV": 0.16, "binding_that_remains_eV": 0.65, "spare_eV": -0.48, "gained_by_changes_of_spin_state_eV": 0.03, "drift_of_the_total_energy_%_of_the_kick": -0.6}, {"kick_eV": 5.877, "outcome": "BrAl leaves", "after_fs": 344, "steps_calculated": 111, "highest_rise_Å": 5.49, "kinetic_energy_along_the_normal_eV": 0.67, "binding_that_remains_eV": 0.21, "spare_eV": 0.46, "gained_by_changes_of_spin_state_eV": 0.03, "drift_of_the_total_energy_%_of_the_kick": -0.1}, {"kick_eV": 5.934, "outcome": "BrAl leaves", "after_fs": 336, "steps_calculated": 109, "highest_rise_Å": 5.55, "kinetic_energy_along_the_normal_eV": 0.75, "binding_that_remains_eV": 0.28, "spare_eV": 0.46, "gained_by_changes_of_spin_state_eV": 0.03, "drift_of_the_total_energy_%_of_the_kick": 0.0}, {"kick_eV": 6.26, "outcome": "BrAl leaves", "after_fs": 261, "steps_calculated": 95, "highest_rise_Å": 4.92, "kinetic_energy_along_the_normal_eV": 1.18, "binding_that_remains_eV": 0.11, "spare_eV": 1.07, "gained_by_changes_of_spin_state_eV": 0.02, "drift_of_the_total_energy_%_of_the_kick": -0.1}], "the_slowest_flight_that_left": {"about": "In r²SCAN, after the kick of 5.877 eV. The rise, the kinetic energy and the pull are along the normal, for the centre of mass of the kicked atoms with any ligands that hung on them, less any that have broken away. Their moment is that within the PAW spheres, which hold only part of it.", "columns": ["fs", "rise_Å", "kinetic_energy_eV", "the_cell's_potential_energy_eV", "pull_back_eV_per_Å", "moment_μB"], "rows": [[15.06, 0.55, 5.06, 0.71, 2.28, 0.0], [31.39, 1.08, 3.76, 1.64, 2.52, 0.0], [47.14, 1.52, 2.67, 2.43, 2.39, 0.0], [69.59, 2.02, 1.59, 3.2, 2.02, 0.13], [101.93, 2.53, 0.57, 3.09, 1.87, 0.14], [142.38, 3.05, 1.67, 3.23, -1.72, 0.06], [165.75, 3.52, 1.34, 3.6, 1.69, 0.11], [200.81, 4.02, 0.51, 3.79, 1.53, 0.11], [260.3, 4.54, 0.89, 3.29, -2.46, 0.0], [291.47, 5.01, 0.73, 3.58, 1.31, 0.0]], "hardest_pull_eV_per_Å": 2.53, "at_a_rise_of_Å": 1.17, "as_BrAl_comes_clear": {"angle_from_the_normal_deg": 39, "kinetic_energy_of_its_sideways_motion_eV": 0.45, "kinetic_energy_of_its_rotation_and_vibration_eV": 0.62, "kinetic_energy_of_the_slab_eV": 0.8, "largest_move_of_an_atom_of_the_slab_Å": 0.97}}, "tests_of_the_method": {"The frozen removal energy in r²SCAN on a shifted 3×4 mesh": {"eV": 4.28, "difference_eV": 0.03, "difference_%": 0.6}}, "structure": {"about": "In Å, with atoms counted from 0.", "cell": [[11.281, 0.0, 0.0], [0.0, 7.977, 0.0], [0.0, 0.0, 29.4]], "symbols": ["Al", "Al", "Al", "Al", "Al", "Al", "Al", "Al", "Al", "Al", "Al", "Al", "Al", "Al", "Al", "Al", "Al", "Al", "Al", "Al", "Al", "Al", "Al", "Al", "Al", "Al", "Al", "Al", "Al", "Al", "Al", "Al", "Al", "Al", "Al", "Al", "Al", "Al", "Al", "Al", "Al", "Al", "Al", "Al", "Al", "Al", "Al", "Al", "Al", "Al", "Al", "Al", "Al", "Al", "Al", "Al", "Al", "Al", "Al", "Al", "Al", "Al", "Al", "Al", "Br", "Br", "Br", "Br", "Br", "Br", "Br", "Br", "Br", "Br", "Br", "Br"], "positions": [[1.41, 1.994, 2.0], [1.41, 5.983, 2.0], [4.23, 1.994, 2.0], [4.23, 5.983, 2.0], [7.051, 1.994, 2.0], [7.051, 5.983, 2.0], [9.871, 1.994, 2.0], [9.871, 5.983, 2.0], [2.82, 3.988, 3.41], [2.82, 0.0, 3.41], [5.64, 3.988, 3.41], [5.64, 0.0, 3.41], [8.461, 3.988, 3.41], [8.461, 0.0, 3.41], [0.0, 3.988, 3.41], [0.0, 0.0, 3.41], [4.23, 5.983, 4.82], [4.23, 1.994, 4.82], [7.051, 5.983, 4.82], [7.051, 1.994, 4.82], [9.871, 5.983, 4.82], [9.871, 1.994, 4.82], [1.41, 5.983, 4.82], [1.41, 1.994, 4.82], [5.64, 0.003, 6.304], [5.63, 3.989, 6.218], [8.46, -0.001, 6.237], [8.466, 3.989, 6.299], [0.007, -0.002, 6.23], [0.0, 3.992, 6.266], [2.801, 0.005, 6.251], [2.816, 3.994, 6.254], [7.048, 1.996, 7.719], [7.047, 5.993, 7.724], [9.883, 2.013, 7.713], [9.882, 5.963, 7.712], [1.4, 2.008, 7.743], [1.405, 5.974, 7.745], [4.213, 1.975, 7.726], [4.218, 6.011, 7.724], [8.492, 4.008, 9.218], [8.449, 0.012, 9.093], [-0.009, 3.997, 9.239], [-0.008, -0.006, 9.105], [2.853, 3.986, 9.147], [2.775, 0.001, 9.147], [5.611, 3.996, 9.046], [5.657, 0.014, 9.249], [9.891, 5.994, 10.6], [9.886, 1.992, 10.556], [1.411, 5.902, 10.72], [1.419, 2.041, 10.68], [4.231, 6.009, 10.645], [4.246, 1.932, 10.684], [7.059, 5.947, 10.543], [7.045, 2.077, 10.548], [0.008, 0.026, 11.908], [-1.469, 12.889, 15.988], [2.77, -0.031, 11.937], [2.911, 3.948, 11.973], [1.413, -0.248, 15.888], [5.641, 4.011, 11.875], [8.525, 0.006, 11.826], [4.756, 3.644, 15.867], [1.806, 1.11, 17.618], [-1.787, 10.939, 17.067], [6.341, 4.443, 14.234], [7.19, 0.423, 13.638], [4.471, -2.682, 17.374], [2.766, -4.593, 14.525], [-2.813, 14.582, 16.62], [5.493, 1.683, 16.664], [-1.12, 12.565, 13.713], [-0.274, 0.566, 14.487], [3.271, 15.378, 14.454], [0.787, -2.366, 16.768]], "held_atoms": [0, 1, 2, 3, 4, 5, 6, 7, 8, 9, 10, 11, 12, 13, 14, 15, 16, 17, 18, 19, 20, 21, 22, 23], "kicked_atoms": [64], "direction_of_the_kick": [0, 0, 1], "moves_of_over_0.2_Å_by_the_end_of_the_trial_at_5.877_eV": {"Al 48": [0.05, -0.1, 0.24], "Al 53": [0.05, 0.16, -0.13], "Al 57": [0.33, 0.33, 0.48], "Al 60": [-1.63, 0.01, 5.41], "Al 62": [0.11, 0.03, 0.24], "Br 64": [-0.88, -2.64, 5.49], "Br 65": [0.36, 0.11, 0.13], "Br 66": [0.13, -0.13, 0.09], "Br 68": [0.14, 0.25, -0.06], "Br 69": [-0.1, 0.43, 0.06], "Br 71": [-0.38, 0.03, 0.03], "Br 72": [0.42, 0.54, 0.36], "Br 73": [-0.24, 0.3, -0.53], "Br 74": [0.61, 0.1, -0.69], "Br 75": [-0.13, 0.49, 0.82]}}, "run_times": ["r²SCAN relaxation in VASP (76 atoms): 891 s on 32 vCPUs (AMD EPYC).", "single point in VASP (r²SCAN), 8 runs (69 to 76 atoms): 131 to 888 s each on 32 vCPUs (AMD EPYC).", "single points of a free atom or molecule in VASP, in several spin states (r²SCAN), 5 runs (1 to 7 atoms): 38 to 273 s each on 16 vCPUs (AMD EPYC, Intel Xeon).", "a leg of a r²SCAN trajectory in VASP, 14 runs (76 atoms): 1,105 to 9,396 s each on 32 vCPUs (AMD EPYC).", "single points in VASP (r²SCAN, r²SCAN+rVV10, PBEsol, RPBE), 2 runs (75 to 76 atoms): 197 to 380 s each on 32 vCPUs (AMD EPYC, Intel Xeon).", "single points of a free atom or molecule in VASP, in several spin states (r²SCAN, r²SCAN+rVV10, PBEsol, RPBE) (1 atoms): 83 s on 16 vCPUs (AMD EPYC).", "r²SCAN single point in VASP, with Bader's charges by critic2 (76 atoms): 258 s on 32 vCPUs (AMD EPYC)."]}